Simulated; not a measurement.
{"formula": "LiAgUBr6", "space_group": "Pnn2", "property": "band gap", "method": {"name": "HSE06, without phonons or spin–orbit coupling", "program": "dft", "known_error": "We have no test on such magnets, and in our tests on four magnetic dioxides of actinides HSE06 missed the measured gap by 0.3 eV on average."}, "notes": ["The least direct gap is taken within one spin.", "HSE06's band edges were sought on its k-mesh, at points where the ground state's bands lie at or near their edges, and where its own levels pointed to a narrower gap. So a place that symmetry doesn't fix is usually taken from those bands, and is only rough.", "Spin–orbit coupling, which is left out, splits a partly filled f shell, and may change this gap markedly.", "Coordinates of k are in the reciprocal axes of the conventional cell.", "The remaining notes are on the crystal's structure and ground state.", "The ground state's moments on uranium are the spins alone, without the orbital moments that spin–orbit coupling brings. The real moments on uranium, and their order, may be quite different, or they may vanish.", "An order of f orbitals can distort a crystal far more here than it really does.", "r²SCAN+U can choose the wrong magnetic order, or give one to a crystal that really has none."], "caution": "The crystal's structure or ground state is in some doubt; see the notes after the results.", "structure": {"cell": {"a": 6.518, "b": 6.83, "c": 12.127}, "sites": [["Li", "2a", 0, 0, 0], ["Ag", "2a", 0, 0, 0.3357], ["U", "2a", 0, 0, 0.6648], ["Br", "4c", 0.2359, 0.1574, 0.8345], ["Br", "4c", 0.2396, 0.1699, 0.1622], ["Br", "4c", 0.2486, 0.1681, 0.5033]], "relaxed_in": "r²SCAN+U (U = 1 eV on uranium)", "starting_structure": "a calculated one from the Alexandria database"}, "values": {"band_gap_eV": 2.65, "gap_type": "indirect", "valence_top_at": "near k = (0.5, 0.33, 0.5)", "conduction_bottom_at": "Γ", "least_direct_gap_eV": 2.71, "least_direct_gap_at": "near k = (0.5, 0.33, 0.5)", "band_gap_with_spin_orbit_eV": null, "sizes_of_the_largest_moments_within_atomic_spheres_μB": {"U": 1.94}}, "ground_state": {"method": "r²SCAN+U", "program": "dft", "energy_above_hull_meV_per_atom": 12, "band_gap_eV": 1.51, "band_gap_with_spin_orbit_eV": 1.52, "magnetic_order": "ferromagnetic", "kind_of_order_is_decided_in_this_method": false}, "notes_on_the_results": {"notes": ["Both edges belong to the majority spin.", "HSE06 with spin–orbit coupling isn't set up here for magnets. The change that the coupling makes in r²SCAN+U would leave a gap of 2.66 eV, but what it does to this partly filled shell there needn't hold in HSE06.", "The remaining notes are on the crystal's structure and ground state.", "The crystal's relaxation began in space group P4_2nm with 18 atoms in the primitive cell, and didn't keep that symmetry.", "The magnetic order is undecided, since the lowest states are too close to rank with confidence."]}, "run_times": {"this_property": ["HSE06 single point with band energies (18 atoms, 18 k-points, bands at 9 k-points, spin-polarised): 53 min on 16 vCPUs (Intel Xeon).", "HSE06 single point with band energies (18 atoms, 18 k-points, bands at 9 k-points, spin-polarised): 10 min on 32 vCPUs (Intel Xeon).", "PBEsol+U single point, 2 runs (18 atoms, 8 k-points, spin-polarised): 39 to 88 s each on 4 vCPUs (Intel Xeon).", "PBEsol+U search for the lowest filling of the orbitals (18 atoms, 8 k-points, spin-polarised, light settings): 10 min on 4 vCPUs (Intel Xeon).", "Together these used 20 vCPU-hours."]}}